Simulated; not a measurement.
{"formula": "YMg2Ag", "space_group": "Cmcm", "property": "optical response and colour of a metal", "method": {"name": "r²SCAN", "program": "dft", "known_error": "In our tests on 21 metals, its reflectance near 633 nm missed the measured one by 4 percentage points in the median, but by 19 to 28 in copper, TiN and AuAl₂, and in an earlier test by 38 in VN."}, "notes": ["The spectrum is that of independent particles, without local fields or spin–orbit coupling. The free electrons' damping isn't calculated, but taken as 0.1 eV. The transitions between bands are smeared by 0.1 eV, and their lifetimes, which would smooth peaks and dips, are left out.", "A reflectance is a flat surface's at normal incidence, and the colour is that of its mirror reflection in daylight. They and ε are means over polarisations. The film is free-standing and has that mean ε, and the sunlight is AM1.5G. The sphere is far smaller than the wavelength, and a value for a range is a mean over photon energy.", "r²SCAN puts the filled d bands of Ag too high, so any transitions from them begin too low, in a true metal by some tenths of an eV.", "The lowest plasmon is taken as the first energy at which ε₁ rises through zero with an ε₂ under 2, or under 5 if that zero is sharp. The strongest peak of energy loss can lie far higher. Over 8 eV ε₁ often grazes zero, so the plasmon can be many eV wide, and another zero could have counted. Its energy hasn't been tested against measurement."], "values": {"unscreened_plasma_energy_of_free_electrons_eV": 4.07, "least_unscreened_plasma_energy_over_polarisations_eV": 3.43, "polarisation_of_plasmon_and_onset": "along a", "lowest_plasmon_eV": 10.65, "interband_onset_eV": null, "reflectance_percent": {"450 nm": 74, "550 nm": 71, "633 nm": 70, "650 nm": 70}, "permittivity_at_633_nm": {"ε1": -14, "ε2": 18}, "interband_ε2": {"0.5 eV": 74, "0.75 eV": 51, "1 eV": 33, "1.25 eV": 32, "1.5 eV": 29, "2 eV": 17, "3 eV": 3.9, "5 eV": 4.9}, "plasmonic_quality_−ε1/ε2_at_633_nm": 0.8, "colour_CIELAB": {"L*": 88, "a*": -1, "b*": -1, "C*": 2}, "sunlight_absorbed_by_an_opaque_piece_percent": 31, "daylight_through_a_10_nm_film_percent": 27, "width_of_hyperbolic_range_eV": 0.0, "absorption_of_a_small_sphere_in_water_um2_per_um3": {"400 to 700 nm": 25, "700 to 1350 nm": 4.5}, "mean_interband_ε2_from_800_to_2500_nm": 41}, "structure": {"cell": {"a": 4.42, "b": 10.45, "c": 8.073}, "sites": [["Y", "4c", 0, 0.0589, 0.25], ["Mg", "8f", 0, 0.3552, 0.0542], ["Ag", "4c", 0, 0.7695, 0.25]], "relaxed_in": "r²SCAN", "starting_structure": "a calculated one from the Alexandria database"}, "ground_state": {"method": "r²SCAN", "program": "dft", "energy_above_hull_meV_per_atom": 6, "magnetic_order": "none"}, "notes_on_the_results": {"notes": ["The free electrons' plasma energy is 4.07 eV (5.0 along a, 3.6 along b and 3.4 along c). The plasmon is given for light polarised along a, where the crystal conducts best. With the transitions between bands, the lowest plasmon lies at 10.65 eV, where that polarisation's ε₁ rises through zero and ε₂, with the free electrons' part, is 0.61.", "Up to 8 eV, the mean ε₂ of the transitions between bands has a local peak of 6.3 at 3.8 eV. For light polarised along a, the ε₂ of the transitions between bands is already over 1 at 0.3 eV, the lowest energy that is looked at, so no onset is given. A clear window, in which it stays under 1 just above the plasmon, is looked for only where the plasmon lies under 5 eV.", "At 633 nm, by axis, ε is −11 + 15i along a, −22 + 17i along b and −9.3 + 22i along c. Depending on the polarisation, it reflects 67% along a, 79% along b and 64% along c, a contrast of 15 points.", "The absorption of a small sphere of it in water has no strong, clear peak between 0.5 and 5 eV, but rises to 97 μm² per μm³ by 5 eV. The sphere's plasmon needs ε₁ near −3.5 and a small ε₂.", "From 3.48 eV to 3.67 eV, ε₁ is negative for one polarisation and positive for another. But to count as hyperbolic it has to be larger in size than ε₂ in both, and no such range is 0.05 eV wide. Within that stretch it comes nearest at 3.56 eV, where ε is −0.88 + 6.7i along a, −3.2 + 3.4i along b and 0.36 + 6.3i along c."]}, "run_times": {"this_property": ["r²SCAN single point with independent-particle optics (8 atoms, 400 k-points, 200-point k-mesh for the optics, 115 bands, k·p interpolation between the k-points): 78 s on 4 vCPUs (AMD EPYC)."]}}